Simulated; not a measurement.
{"formula": "Fe5Pt4", "space_group": "I4/mmm", "property": "Bader charges", "method": {"name": "r²SCAN, with Bader's analysis of the density", "program": "our DFT code", "known_error": "In our tests on over 100 crystals, our DFT code's and VASP's mean charges of an element differed by 0.01 e in the median, and by about 0.3 e at most, in perchlorates, where our DFT code's match a calculation with all the electrons."}, "notes": ["Sites are numbered by element in the order of the structure's list, and are given only where an element's atoms differ by 0.05 e or more.", "A Bader charge is not an oxidation state: in a salt it's usually smaller, and in an alloy it also counts how the atoms share the space.", "Our own script averages the atoms' charges, and gives any maximum of the density on a bond between two like atoms of a non-metal or metalloid to those atoms.", "Electrons between the atoms, as in an electride, count as an atom's unless the density has a maximum there.", "The values leave out spin–orbit coupling.", "The remaining notes are on the crystal's structure and ground state.", "r²SCAN puts the magnetic metals Cr, Fe and Co too low in energy beside many of their compounds, so one that has been made can seem unstable, most of all where that element is among its competing phases.", "r²SCAN can give a metal moments that are too large, or that the real one lacks, and can choose the wrong order."], "structure": {"cell": {"a": 8.024, "c": 3.867}, "sites": [["Fe", "2a", 0, 0, 0], ["Fe", "8i", 0.3327, 0, 0], ["Pt", "8h", 0.3322, 0.3322, 0]], "relaxed_in": "r²SCAN", "starting_structure": "a calculated one from the Alexandria database"}, "values": {"mean_charges_e": {"Fe": 0.61, "Pt": -0.76}, "charges_of_unlike_sites_e": {"Fe1": 0.68, "Fe2": 0.59}, "mean_basin_volumes_Å3": {"Fe": 10.8, "Pt": 17.6}}, "ground_state": {"method": "r²SCAN", "program": "our DFT code", "energy_above_hull_meV_per_atom": 74, "magnetic_order": "ferromagnetic"}, "notes_on_the_results": {"notes": ["The remaining notes are on the crystal's structure and ground state.", "Another structure of this formula, one from Alexandria in space group I4/mmm too but with its atoms arranged differently, lies 12 meV per atom below the crystal."]}, "run_times": {"this_property": ["Our DFT code, r²SCAN single point with Bader charges (9 atoms, 648 k-points, spin-polarised): 87 s on 4 vCPUs (AMD EPYC)."]}}